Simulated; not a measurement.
{"formula": "Hf2ON2", "space_group": "P1", "property": "band gap", "method": {"name": "HSE06, without phonons or spin–orbit coupling, but for the values that name the coupling", "program": "dft", "known_error": "In our tests on 150 semiconductors to which it gave 1 to 4 eV, HSE06 missed the measured gap by 0.3 eV on average, and was up to about 1 eV too narrow in ionic ones."}, "notes": ["The change that spin–orbit coupling makes to the gap is from HSE06 made self-consistent with it.", "Coordinates of k are in the reciprocal axes of the conventional cell."], "caution": "The crystal's structure or ground state is in some doubt; see the notes after the results.", "values": {"band_gap_eV": 2.04, "gap_type": "indirect", "valence_top_at": "Γ", "conduction_bottom_at": "zone-boundary point k = (0, 0, 0.5)", "least_direct_gap_eV": 2.35, "least_direct_gap_at": "zone-boundary point k = (0, 0, 0.5)", "band_gap_with_spin_orbit_eV": 2.04, "least_direct_gap_with_spin_orbit_eV": 2.34}, "structure": {"cell": {"a": 5.388, "b": 6.442, "c": 6.98, "alpha": 76.74, "beta": 89.69, "gamma": 89.96}, "sites": [["Hf", "1a", 0, 0, 0], ["Hf", "1a", 0.0111, 0.4998, -0.0018], ["Hf", "1a", 0.0634, 0.6369, 0.4534], ["Hf", "1a", 0.0675, 0.1341, 0.4571], ["Hf", "1a", 0.4953, 0.9512, 0.1951], ["Hf", "1a", 0.5134, 0.4507, 0.191], ["Hf", "1a", 0.5733, 0.8139, 0.7432], ["Hf", "1a", 0.6089, 0.3218, 0.7158], ["O", "1a", 0.3228, 0.3772, 0.4931], ["O", "1a", 0.3526, 0.0428, 0.8511], ["O", "1a", 0.3565, 0.5305, 0.8466], ["O", "1a", 0.8513, 0.9175, 0.3378], ["N", "1a", 0.2242, 0.7083, 0.1564], ["N", "1a", 0.2257, 0.2119, 0.1605], ["N", "1a", 0.3409, 0.8768, 0.4857], ["N", "1a", 0.7223, 0.7373, 0.0413], ["N", "1a", 0.7289, 0.2456, 0.0271], ["N", "1a", 0.82, 0.4028, 0.3766], ["N", "1a", 0.8445, 0.0607, 0.7147], ["N", "1a", 0.8471, 0.5818, 0.7126]], "relaxed_in": "r²SCAN", "starting_structure": "a calculated one from the Materials Project"}, "ground_state": {"method": "r²SCAN", "program": "dft", "energy_above_hull_meV_per_atom": 72, "band_gap_eV": 1.42, "band_gap_with_spin_orbit_eV": 1.41, "magnetic_order": "none"}, "notes_on_the_results": {"notes": ["The remaining notes are on the crystal's structure and ground state.", "The crystal lies 72 meV per atom above another structure of this formula, one from the Materials Project in space group P1 too but with its atoms arranged differently."]}, "run_times": {"this_property": ["HSE06 single point with band energies (20 atoms, 75 k-points, bands at 8 k-points): 2.3 min on 16 vCPUs (Intel Xeon).", "HSE06 single point (20 atoms, 18 k-points): 35 s on 16 vCPUs (Intel Xeon).", "HSE06+SOC single point (20 atoms, 18 k-points): 5.1 min on 16 vCPUs (Intel Xeon).", "Together these used 2.1 vCPU-hours."]}}